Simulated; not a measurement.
{"formula": "Y5ScN6", "space_group": "C2/m", "property": "Bader charges", "method": {"name": "r²SCAN, with Bader's analysis of the density", "program": "our DFT code", "known_error": "In our tests on over 100 crystals, our DFT code's and VASP's mean charges of an element differed by 0.01 e in the median, and by about 0.3 e at most, in perchlorates, where our DFT code's match a calculation with all the electrons."}, "notes": ["A Bader charge is not an oxidation state: in a salt it's usually smaller, and in an alloy it also counts how the atoms share the space.", "Our own script averages the atoms' charges, and gives any maximum of the density on a bond between two like atoms of a non-metal or metalloid to those atoms."], "values": {"mean_charges_e": {"Y": 1.96, "Sc": 1.9, "N": -1.95}, "mean_basin_volumes_Å3": {"Y": 12.8, "Sc": 9.6, "N": 16.0}}, "structure": {"cell": {"a": 5.923, "b": 10.26, "c": 5.92, "beta": 109.47}, "sites": [["Y", "2a", 0, 0, 0], ["Y", "4g", 0, 0.335, 0], ["Y", "4h", 0, 0.1669, 0.5], ["Sc", "2d", 0, 0.5, 0.5], ["N", "4i", 0.2568, 0, 0.7452], ["N", "8j", 0.2443, 0.3375, 0.7455]], "relaxed_in": "r²SCAN", "starting_structure": "a calculated one from the Alexandria database"}, "ground_state": {"method": "r²SCAN", "program": "our DFT code", "energy_above_hull_meV_per_atom": 35, "magnetic_order": "none"}, "notes_on_the_results": {"notes": ["The remaining notes are on the crystal's structure and ground state.", "At its size, the gap in r²SCAN is typically 20 to 40% too narrow, by our tests, and can be under half the real one."]}, "run_times": {"this_property": ["Our DFT code, r²SCAN single point with Bader charges (12 atoms, 240 k-points): 15 s on 4 vCPUs (AMD EPYC)."]}}